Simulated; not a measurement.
{"formula": "Mg3Bi2", "space_group": "P-3m1", "property": "relaxed structure and ground state", "method": {"name": "PBE+D3", "program": "dft", "in_general": "The crystal is relaxed with density functional theory in a plane-wave PAW code, using PBE+D3, with spin. That is PBE, a GGA functional, with the D3(BJ) correction for dispersion forces. DFT starts from a learned potential's guess (PET-MAD or PET-OMat) where that lies near the starting structure, and from the starting structure too where the guess goes far. A few collinear magnetic orders are tried wherever a moment survives, and the relaxation keeps the starting symmetry unless such an order lowers it. All this is at 0 K, for perfectly ordered crystals, without zero-point energy, spin–orbit coupling or a Hubbard U."}, "structure": {"cell": {"a": 4.627, "c": 7.315}, "sites": [["Mg", "1a", 0, 0, 0], ["Mg", "2d", "1/3", "2/3", 0.3729], ["Bi", "2d", "1/3", "2/3", 0.7819]], "relaxed_in": "PBE+D3", "starting_structure": "a calculated one from the Materials Project", "before_relaxation": {"space_group": "P-3m1", "cell": {"a": 4.676, "c": 7.407}, "sites": [["Mg", "1a", 0, 0, 0], ["Mg", "2d", "1/3", "2/3", 0.37], ["Bi", "2d", "1/3", "2/3", 0.777]]}}, "values": {"volume_Å3_per_atom": 27.13, "density_g_per_cm3": 6.01, "formation_energy_eV_per_atom": -0.218, "band_gap_eV": 0.0, "magnetic_order": "none"}, "notes_on_the_results": {"notes": ["Relaxed Mg₃Bi₂: space group P-3m1, 5 atoms in the primitive cell, 27.13 Å³ per atom, 6.01 g/cm³", "Neighbours: Mg1 has 6 Bi at 3.11 Å [octahedron, angles 84 to 96°]. Mg2 has 4 Bi (3 at 2.90 and 1 at 2.99 Å) and 3 Mg at 3.26 Å. Bi has 7 Mg (3 at 2.90, 1 at 2.99 and 3 at 3.11 Å).", "Formation energy: −0.218 eV per atom, from hcp Mg (space group P6_3/mmc) and rhombohedral Bi (space group R-3m).", "Magnetism: no moments survive from a start with parallel spins.", "Band gap (PBE+D3): none, as the valence and conduction bands overlap, by at least 0.10 eV. The density of states at the Fermi level, averaged over about 0.1 eV, is 0.04 per eV per atom."]}, "run_times": {"this_calculation": ["PBE+D3 single point, 4 runs (5 atoms): from 3 s (75 k-points, spin-polarised) to 5 s (756 k-points) on 4 vCPUs (AMD EPYC), summing to 14 s.", "PBE+D3 relaxation (5 atoms, 320 k-points, 5 steps): 5 s on 4 vCPUs (AMD EPYC).", "PBE+D3 single point with band energies, 3 runs (5 atoms, 450 k-points): from 4 s (bands at 21 k-points) to 7 s (bands at 190 k-points) on 4 vCPUs (AMD EPYC), summing to 16 s.", "PBE+D3 single point with band energies (5 atoms, 450 k-points, bands at 668 k-points): 17 s on 16 vCPUs (Intel Xeon).", "s-dftd3, D3 dispersion energies at several volumes (5 atoms): 1 s on 4 vCPUs (AMD EPYC).", "Together these used 6.9 vCPU-minutes."]}}